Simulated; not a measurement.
{"formula": "CsLu7S11", "space_group": "Cmce", "property": "relaxed structure and ground state", "method": {"name": "r²SCAN+D4", "program": "dft", "in_general": "The crystal is relaxed with density functional theory in a plane-wave PAW code, using r²SCAN+D4, with spin. That is r²SCAN, a meta-GGA functional, with the D4 correction for dispersion forces. DFT starts from a learned potential's guess (PET-MAD or PET-OMat) where that lies near the starting structure, and from the starting structure too where the guess goes far. A few collinear magnetic orders are tried wherever a moment survives, and the relaxation keeps the starting symmetry unless such an order lowers it. All this is at 0 K, for perfectly ordered crystals, without zero-point energy, spin–orbit coupling or a Hubbard U. D4 adds an attraction between pairs of atoms, whose strength goes by their elements, their numbers of neighbours and their estimated charges, and a term for triples. For many elements the pairs' strength can change abruptly with the number of neighbours, which put steps of up to 40 meV per atom in the energies of their measured crystals as we scaled the cells. Such steps turned up with Be, Na, Mg, K, Ca, Cr, Mn, Fe, Co, Ni, Rb, Sr, Tc, Ru, Pd, In, Sn, Cs, Ba, Eu, Re, Os, Tl and Pb, though seldom with some of them. Smaller ones, of up to about 7 meV per atom, also turned up with some of the other elements, most often Mo and W."}, "notes": ["The dispersion term of r²SCAN+D4 can change abruptly with an atom's number of neighbours. As we scaled measured crystals' cells, this put steps of up to 5 meV per atom in the energies of some with Cs. We didn't check this crystal or its elements' references for such a step. One could make its cell and energy wrong."], "values": {"volume_Å3_per_atom": 24.96, "density_g_per_cm3": 5.99, "formation_energy_eV_per_atom": -2.319, "band_gap_eV": 2.22, "least_direct_gap_eV": 2.3, "magnetic_order": "none"}, "structure": {"cell": {"a": 15.204, "b": 13.318, "c": 18.734}, "sites": [["Cs", "8f", 0, 0.0888, 0.0922], ["Lu", "8c", 0.25, 0.25, 0], ["Lu", "8d", 0.3767, 0, 0], ["Lu", "8f", 0, 0.0964, 0.6755], ["Lu", "16g", 0.1271, 0.1742, 0.3267], ["Lu", "16g", 0.2435, 0.0796, 0.8409], ["S", "8e", 0.25, 0.2629, 0.25], ["S", "8f", 0, 0.0739, 0.4095], ["S", "8f", 0, 0.238, 0.2467], ["S", "16g", 0.1265, 0.1608, 0.5825], ["S", "16g", 0.1284, 0.173, 0.9163], ["S", "16g", 0.1295, 0.0022, 0.7451], ["S", "16g", 0.244, 0.0861, 0.4175]], "relaxed_in": "r²SCAN+D4", "starting_structure": "a measured one from the Crystallography Open Database", "before_relaxation": {"space_group": "Cmce", "cell": {"a": 15.228, "b": 13.357, "c": 18.777}, "sites": [["Cs", "8f", 0, 0.0896, 0.0911], ["Lu", "8c", 0.25, 0.25, 0], ["Lu", "8d", 0.3768, 0, 0], ["Lu", "8f", 0, 0.0969, 0.6758], ["Lu", "16g", 0.1271, 0.1743, 0.3265], ["Lu", "16g", 0.2432, 0.0795, 0.8411], ["S", "8e", 0.25, 0.2638, 0.25], ["S", "8f", 0, 0.0742, 0.4089], ["S", "8f", 0, 0.2363, 0.246], ["S", "16g", 0.1264, 0.1603, 0.5821], ["S", "16g", 0.1277, 0.1727, 0.9165], ["S", "16g", 0.1295, 0.0023, 0.7449], ["S", "16g", 0.2438, 0.0862, 0.4177]]}}, "measured": ["Measured at an unlisted temperature: a = 15.228 Å, b = 13.357 Å and c = 18.777 Å (Lin et al., Inorganic Chemistry, 2012; COD 4328906). The relaxed volume is 0.7% smaller. In the measured cell, the relaxed fractional coordinates put every atom within 0.03 Å of its measured place."], "notes_on_the_results": {"notes": ["Relaxed CsLu₇S₁₁: space group Cmce, 76 atoms in the primitive cell, 24.96 Å³ per atom, 5.99 g/cm³", "Neighbours: Cs has 11 S at 3.51 to 4.00 Å. Lu1, Lu2, Lu3 and Lu4 have 6 S at 2.58 to 2.82 Å [LuS₆ octahedron, angles 83 to 99°]. Lu5 has 6 S at 2.57 to 2.72 Å [LuS₆ octahedron, angles 84 to 99°]. S1 has 4 Lu (2 at 2.64 and 2 at 2.70 Å). S2 has 5 Lu (2 at 2.71, 1 at 2.77 and 2 at 2.82 Å). S3 has 3 Lu (1 at 2.58 and 2 at 2.59 Å) and 1 Cs at 3.51 Å. S4 and S6 have 4 Lu at 2.64 to 2.73 Å and 1 Cs at 3.83 to 3.85 Å. S5 has 3 Lu (1 at 2.57, 1 at 2.63 and 1 at 2.64 Å) and 2 Cs at 3.99 and 4.00 Å. S7 has 4 Lu at 2.64 to 2.73 Å and 1 Cs at 3.90 Å. The shortest Lu–Lu distance is 3.41 Å.", "Formation energy: −2.319 eV per atom, from bcc Cs (space group Im-3m), hcp Lu (space group P6_3/mmc, ferromagnetic in r²SCAN+D4, unlike the real metal; the moments lower it by about 25 meV per atom) and orthorhombic S₈ (space group Fddd).", "Magnetism: no moments survive from a start with parallel spins.", "Band gap (r²SCAN+D4): 2.22 eV, indirect, from Γ to the zone-boundary point k = (1, 0, 0). The least direct gap is 2.30 eV, at the zone-boundary point k = (1, 0, 0). Here k is in the reciprocal axes of the conventional cell."]}, "run_times": {"this_calculation": ["The learned potential PET-MAD, first guess at the structure, which DFT may not use (76 atoms): 10 s on 4 vCPUs (Intel Xeon).", "r²SCAN+D4 single point, 2 runs (76 atoms): 62 s (8 k-points, spin-polarised) and 2.9 min (32 k-points) on 16 vCPUs.", "r²SCAN+D4 relaxation (76 atoms, 8 k-points, 6 steps): 65 s on 16 vCPUs (Intel Xeon).", "r²SCAN+D4 single point with band energies, 2 runs (76 atoms, 8 k-points): 44 s (bands at 12 k-points) and 71 s (bands at 8 k-points) on 16 vCPUs (AMD EPYC).", "Together these used 1.9 vCPU-hours."]}}